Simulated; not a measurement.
{"formula": "C12H12N2OS", "space_group": "P2_1", "property": "band gap", "method": {"name": "HSE06, without phonons or spin–orbit coupling, but for the values that name the coupling", "program": "dft", "known_error": "In our tests on crystals of molecules or rare-gas atoms, HSE06's gap was 2 to 4.6 eV narrower than our G₀W₀'s and 3.8 narrower than one measured band gap, though 0.3 above one edge of absorption."}, "notes": ["Coordinates of k are in the reciprocal axes of the conventional cell."], "structure": {"cell": {"a": 5.162, "b": 9.988, "c": 10.626, "beta": 103.08}, "sites": [["C", "2a", 0.0509, 0, 0.2914], ["C", "2a", 0.0313, 0.4252, 0.4862], ["C", "2a", 0.0665, 0.6024, 0.7879], ["C", "2a", 0.0681, 0.5019, 0.5992], ["C", "2a", 0.1198, 0.2233, 0.796], ["C", "2a", 0.1308, 0.7869, 0.1766], ["C", "2a", 0.1849, 0.453, 0.398], ["C", "2a", 0.2518, 0.9016, 0.2673], ["C", "2a", 0.2413, 0.3516, 0.9773], ["C", "2a", 0.2579, 0.607, 0.6188], ["C", "2a", 0.3758, 0.5558, 0.4209], ["C", "2a", 0.4147, 0.6345, 0.5311], ["H", "2a", 0.0334, 0.6354, 0.8798], ["H", "2a", 0.1141, 0.8453, 0.5317], ["H", "2a", 0.137, 0.8852, 0.9938], ["H", "2a", 0.1321, 0.1162, 0.8166], ["H", "2a", 0.1478, 0.243, 0.6991], ["H", "2a", 0.1597, 0.3947, 0.3099], ["H", "2a", 0.2796, 0.7108, 0.1729], ["H", "2a", 0.3589, 0.8581, 0.3588], ["H", "2a", 0.3642, 0.745, 0.776], ["H", "2a", 0.4011, 0.9502, 0.2246], ["H", "2a", 0.436, 0.2128, 0.4508], ["H", "2a", 0.4977, 0.5723, 0.3516], ["O", "2a", 0.3381, 0.2881, 0.8876], ["N", "2a", 0.0214, 0.8384, 0.0463], ["N", "2a", 0.2521, 0.6662, 0.7346], ["S", "2a", 0.4427, 0.4341, 0.0979]], "relaxed_in": "r²SCAN+rVV10", "starting_structure": "a measured one from the Crystallography Open Database"}, "values": {"band_gap_eV": 4.03, "gap_type": "direct", "valence_top_at": "zone-boundary point k = (0, 0, 0.5)", "conduction_bottom_at": "zone-boundary point k = (0, 0, 0.5)", "least_direct_gap_eV": 4.03, "band_gap_with_spin_orbit_eV": 4.03}, "ground_state": {"method": "r²SCAN+rVV10", "program": "dft", "energy_above_hull_meV_per_atom": 183, "band_gap_eV": 3.3, "magnetic_order": "none"}, "notes_on_the_results": {"notes": ["Spin–orbit coupling doesn't change the gap in r²SCAN on this structure, and so is taken not to change HSE06's."]}, "run_times": {"this_property": ["HSE06 single point with band energies (56 atoms, 12 k-points, bands at 7 k-points): 37 s on 16 vCPUs (AMD EPYC).", "r²SCAN single point, 2 runs (56 atoms): 7 s (20 k-points) and 21 s (72 k-points) on 16 vCPUs (AMD EPYC).", "r²SCAN single point with band energies, 3 runs (56 atoms, 20 k-points): from 16 s (bands at 17 k-points) to 23 s (bands at 59 k-points) on 16 vCPUs (AMD EPYC), summing to 55 s.", "r²SCAN+SOC single point with band energies (56 atoms, 20 k-points, with a search for the band edges over many further k-points): 1.9 min on 16 vCPUs (AMD EPYC).", "Together these used 63 vCPU-minutes.", "Of these, the runs added for a study of the band edges with spin–orbit coupling (methods run: r²SCAN, r²SCAN+SOC) used 53 vCPU-minutes.", "A calculation may also rest on runs that weren't added for it."]}}